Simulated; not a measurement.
{"property": "core-level binding energies and their shifts (XPS)", "surface": "hydroxylated monoclinic HfO₂(-111), with 2.3 terminal OH, 2.3 bridging OH and 2.3 H₂O per nm²", "species": "HF (hydrogen fluoride), after a reaction on the surface. It is split into F (bonded to the surface's Hf) and H (bonded to the surface's O). Within the adsorbate 1 F–H bond opened. Within the slab 1 Hf–O bond opened and 1 Hf–O bond formed.", "structure_from": "r²SCAN+rVV10 in our DFT code relaxed it, after a search with a learned potential. That search was for the whole adsorbate and met this product on the way, so other products may lie lower, and the barrier to it wasn't calculated. In that functional it lies at -1.79 eV from the clean slab and the free adsorbate.", "series": ["Core levels of the products of the adsorption of the hydrides of C, N, O and F on hydroxylated monoclinic HfO₂(-111), with 2.3 terminal OH, 2.3 bridging OH and 2.3 H₂O per nm², changing the element", "Core levels of the products of the adsorption of the hydrogen halides on hydroxylated monoclinic HfO₂(-111), with 2.3 terminal OH, 2.3 bridging OH and 2.3 H₂O per nm², changing the halogen", "Core levels of the products of the adsorption of fluorinating gases on hydroxylated monoclinic HfO₂(-111), with 2.3 terminal OH, 2.3 bridging OH and 2.3 H₂O per nm², changing the gas", "Core levels of the products of the adsorption of HF on monoclinic HfO₂(-111), changing how the surface is ended"], "slab": "The slab was cut from the bulk crystal, with 3 trilayers, of which the lowest is held. Water was partly split on it, at places that were sought with the learned potential PET-MAD and ranked in r²SCAN+rVV10. Its back has the same ending, which is held too. Here its cell has 25 H, 84 O, 36 Hf and F in all, on 1.31 nm², which makes 0.76 of the added species per nm².", "definition": "A binding energy is the energy that takes one electron out of that atom's core shell, with the other electrons relaxed and the nuclei held, as in the main line of an X-ray photoelectron spectrum (XPS). It counts from the clean face's vacuum level, with the substrate's own lines held where they are on the clean face, as spectra are aligned in practice. A measured spectrum counts from the sample's Fermi level, and so lies several eV lower, so it's the distances between the lines here, the substrate's included, that compare with one. A shift is this line less the other, so that a positive one is a higher binding energy. Its initial-state part is the change in the depth of the shell's Kohn–Sham level without a hole, and its final-state part is the rest, which is negative where the hole is better screened. Satellites, multiplets and vibrations are left out.", "method": "Plane-wave PAW DFT in VASP 6.6.1, in r²SCAN, HSE06 and PBEsol, all on that one structure, with a cutoff of 450 eV, real-space projectors, Gaussian smearing of 0.05 eV, the Γ point, and the Coulomb kernel cut off across the vacuum. The PAW files are H, O, Hf_sv_GW and F. Each energy is the difference of two self-consistent total energies, with and without the hole (ΔSCF). The hole is spherical and has no spin, and the rest of the core is frozen. The runs have no spin. The electron leaves the slab. Our own classical correction turns the thin slab, with a hole in every cell, into a thick solid with one hole. It treats the hole as a charge in a layered dielectric (after Komsa and Pasquarello, Phys. Rev. Lett. 110, 095505, 2013), whose permittivity is the slab's own answer to a field in r²SCAN. With a hole the bands' fillings are held, with few or no empty bands, so VASP's warnings of too few bands and of their order are expected. The energy is minimised until a step gains under 3 meV, or for at most 16 steps (twice, if those still gain over 30), in PBEsol from the ground state's orbitals, and then in each other functional from the last one's. That aims at the state which grows out of the ground state, though where the hole pulls an empty level down, electrons can drift into it. Charges are Bader's, from critic2, and count the hole's own. They're only a rough guide to a shift, since a hole makes its atom's basin swell, and the border between two atoms of one element moves easily. So a species' gain of Bader electrons overstates what the hole draws from the slab, most of all where its atom is bonded to the surface. A bond here is a distance within about 0.4 Å of the sum of two covalent radii.", "scale": "The calculation gives only differences, so each functional is made to match one measured line of each element, which no shift depends on: F 1s at 694.31 eV in HF gas (as given by Beach, 1985); Hf 4f7/2 at 14.2 eV from the Fermi level in hafnium (as given by the X-Ray Data Booklet), with HSE06 made to match r²SCAN on HfCl4 gas instead; O 1s at 539.9 eV in H2O gas (as given by Ozaki et al., 2016). ", "known_errors": "Our lab check was on OH, water and small molecules on oxides, half of them on TiO₂. r²SCAN missed 14 measured shifts between two lines of one element in one sample by 0.30 eV on average, or 11% of their mean size (HSE06 by 0.31 eV and PBEsol by 0.29 eV), and by 1.1 at most, and had the right sign in 14 of the 14 of 0.2 eV or more. It missed 4 distances between lines of unlike elements by 0.34 eV on average, or 0.16% (HSE06 by 0.26 eV and PBEsol by 0.53 eV), and by 0.5 at most. That met our own marks. It had no case like this one, with such a species on this sort of substrate, so these values' errors may be larger. A transition metal's own line in a compound is less sure: r²SCAN missed 6 measured shifts of Ti, Cr, Fe and Co between gases by 0.45 eV on average, or 18% (HSE06 by 0.30 eV). The scale of Hf is set in a metallic crystal, and carries over to other materials less well. On such scales r²SCAN's binding energies of gases were off from measurements by -0.1 to +0.1 eV for Sn, -1.2 to -0.3 eV for Ti, -1.1 to -0.3 eV for Cr, +0.3 to +0.4 eV for Fe and +0.2 to +0.9 eV for Co (at most 0.3%), and no other element was tested. A distance between such a line and another element's has that error too, and shifts between like compounds should be surer. On the molecules by which we chose the PAW files, r²SCAN's shifts differed on average from those of all-electron PySCF, whose whole core relaxes, by 0.03 eV for F (3%; 8 molecules; 0.01 eV in the final-state part alone), 0.04 eV for Hf (2%; 3 molecules; 0.25 eV in the final-state part alone) and 0.03 eV for O (2%; 8 molecules; 0.05 eV in the final-state part alone). In tests on a few insulators and semiconductors, a line moved by 0.03 eV on average and 0.16 at most with the holes twice as far apart, at the same coverage (21 holes, in PBEsol); by 0.03 eV on average and 0.10 at most with a thicker slab (9 holes, in PBEsol); by 0.01 eV on average and 0.08 at most with a finer k-mesh (15 holes, in PBEsol); by 0.03 eV on average and 0.13 at most with a cutoff of 600 eV and exact projectors (9 holes, in r²SCAN). Between our thin slabs of one compound, the distance of the substrate's own lines from each other varies by up to about 0.4 eV (0.7 in SrTiO₃). No shift of a surface species from a free molecule was checked against measurements, and such a one also has the error of the face's vacuum level. The lines are for this coverage, and include the field of the species in the other cells. In three PBEsol tests outside metals, a quarter of the coverage moved a line by 0.14 to 0.37 eV, or 14 to 27% of the species' change to the vacuum level. A line also depends on its structure: bonds 0.02 Å shorter moved one molecule's Hf 4f by 0.22 eV.", "substrate": {"about": "Its own lines are of a hole on one atom near the clean slab's middle, which is only 5 Å under its outermost atoms, moved by their initial-state shifts to the mean of that element's atoms there.", "binding_energy_eV": {"Hf 4f7/2": {"r²SCAN": 20.85, "HSE06": 20.83, "PBEsol": 20.5}, "O 1s": {"r²SCAN": 534.74, "HSE06": 534.72, "PBEsol": 534.89}}, "standard_deviation_of_those_atoms'_levels_in_r²SCAN_eV": {"Hf": 0.04, "O": 0.27}, "electronic_permittivity_in_the_slab's_middle_in_r²SCAN": 4.5, "change_of_the_vacuum_level_from_the_clean_face's_in_r²SCAN_eV": -0.05}, "lines": [{"line": "F 1s", "atom": "F1", "which_is": "F, bonded to Hf of the surface", "atoms_like_it_with_itself": 1, "bond_lengths_ang": {"surface Hf": [2.09]}, "hydrogen_bonds": ["accepted from O, 1.69 Å from the H", "accepted from O, 1.68 Å from the H"], "height_over_the_clean_face's_outermost_heavy_atom_ang": -0.3, "binding_energy_eV": {"r²SCAN": 689.45, "HSE06": 689.36, "PBEsol": 689.46}, "shifts": [{"from": "free HF's F bonded to H", "eV": {"r²SCAN": -4.86, "HSE06": -4.95, "PBEsol": -4.85}, "initial-state_part_in_r²SCAN_eV": -1.22, "final-state_part_in_r²SCAN_eV": -3.64}], "in_r²SCAN": {"bader_charge_without_and_with_the_hole_e": [-0.79, -0.02], "species'_gain_of_bader_electrons_with_the_hole": 0.23, "correction_for_the_hole's_images_already_included_eV": 2.48}}, {"line": "Hf 4f7/2", "atom": "Hf2", "which_is": "surface Hf bonded to 6 O, and to F of the species", "atoms_like_it_with_itself": 1, "bond_lengths_ang": {"O": [2.05, 2.12, 2.15, 2.17, 2.17, 2.2], "species F": [2.09]}, "height_over_the_clean_face's_outermost_heavy_atom_ang": -2.4, "binding_energy_eV": {"r²SCAN": 21.07, "HSE06": 21.05, "PBEsol": 20.7}, "shifts": [{"from": "the substrate's own line", "eV": {"r²SCAN": 0.21, "HSE06": 0.23, "PBEsol": 0.2}, "initial-state_part_in_r²SCAN_eV": 0.07, "final-state_part_in_r²SCAN_eV": 0.14}], "in_r²SCAN": {"bader_charge_without_and_with_the_hole_e": [2.67, 2.82], "correction_for_the_hole's_images_already_included_eV": 2.28}}, {"line": "O 1s", "atom": "O3", "which_is": "surface O bonded to 2 H and Hf", "atoms_like_it_with_itself": 1, "bond_lengths_ang": {"H": [0.97, 0.99], "Hf": [2.29]}, "hydrogen_bonds": ["donated to F, 1.69 Å from the H"], "height_over_the_clean_face's_outermost_heavy_atom_ang": 0.2, "binding_energy_eV": {"r²SCAN": 538.57, "HSE06": 538.59, "PBEsol": 538.45}, "shifts": [{"from": "the substrate's own line", "eV": {"r²SCAN": 3.83, "HSE06": 3.87, "PBEsol": 3.57}, "initial-state_part_in_r²SCAN_eV": 1.85, "final-state_part_in_r²SCAN_eV": 1.98}], "in_r²SCAN": {"bader_charge_without_and_with_the_hole_e": [-1.33, null], "correction_for_the_hole's_images_already_included_eV": 2.58}}, {"line": "Hf 4f7/2", "atom": "Hf4", "which_is": "surface Hf bonded to 7 O", "atoms_like_it_with_itself": 1, "bond_lengths_ang": {"O": "2.04 to 2.29"}, "height_over_the_clean_face's_outermost_heavy_atom_ang": -2.0, "binding_energy_eV": {"r²SCAN": 21.13, "HSE06": 21.13, "PBEsol": 20.76}, "shifts": [{"from": "the substrate's own line", "eV": {"r²SCAN": 0.27, "HSE06": 0.3, "PBEsol": 0.26}, "initial-state_part_in_r²SCAN_eV": 0.11, "final-state_part_in_r²SCAN_eV": 0.16}], "in_r²SCAN": {"bader_charge_without_and_with_the_hole_e": [2.68, 2.83], "correction_for_the_hole's_images_already_included_eV": 2.31}}], "agreement_of_the_functionals": {"shifts_whose_sign_they_agree_on": 4, "shifts_whose_sign_they_disagree_on": 0, "their_mean_span": "0.12 eV, or 5% of the shifts' mean size"}, "clean_face's_top_atoms'_binding_energies_in_r²SCAN_eV": ["O bonded to 2 H and Hf, 0.0 Å deep: 537.98", "Hf bonded to 6 O, 2.1 Å deep: 21.13", "O bonded to H and Hf, 0.3 Å deep: 535.97", "O bonded to H and 2 Hf, 1.0 Å deep: 536.33", "Hf bonded to 7 O, 2.6 Å deep: 21.05", "O bonded to 3 Hf, 1.7 Å deep: 534.41", "O bonded to 4 Hf, 3.0 Å deep: 535.10", "O bonded to 3 Hf, 2.3 Å deep: 534.28"], "structure": {"about": "In Å, with z along the outward normal. The atoms with lines are numbered, and the rest of the species and the slab's nearest atoms follow.", "cell_ang": [[11.87, 0.0, 0.0], [-4.945, 11.033, 0.0], [0.0, 0.0, 22.0]], "atoms": ["F1 0.00 0.00 0.00", "Hf2 0.05 -0.36 -2.06", "O3 2.32 1.12 0.56", "Hf4 3.02 1.17 -1.62", "H 2.00 2.03 0.67", "H 1.50 0.57 0.54", "H -1.51 0.64 0.37", "O 4.30 2.75 -1.84", "O 4.05 0.31 -3.16", "O -1.89 -0.93 -1.70", "O 0.43 -2.36 -2.63", "O 1.29 1.23 -2.85", "O 2.06 -0.79 -1.45", "O -1.09 1.49 -2.07", "O 4.74 0.23 -0.65", "O -0.34 -0.40 -4.22", "O 1.89 3.05 -1.19", "O -2.38 1.12 0.33", "H 5.21 0.82 -0.05", "H -2.13 2.06 0.33", "H -1.08 -2.92 -0.05", "H 3.51 -1.86 0.44", "Hf 5.78 -0.64 -2.31", "Hf -3.09 0.89 -1.85", "Hf 0.82 -2.25 -4.78", "Hf 0.17 3.05 -2.32", "Hf 3.16 4.58 -1.86", "Hf 0.94 1.14 -5.01"]}, "run_times": ["the ground state of a slab in VASP, in PBEsol and then r²SCAN and then HSE06, with its answer to a field (146 atoms): 3,232 s on 16 vCPUs (Intel Xeon).", "a core hole of a slab in VASP, in PBEsol and then r²SCAN and then HSE06, 4 runs (146 atoms): 2,209 to 2,556 s each on 16 vCPUs (AMD EPYC)."]}